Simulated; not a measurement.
{"formula": "Sc4MnPt5", "space_group": "P4/mmm", "property": "electric field gradients and quadrupole couplings", "method": {"name": "r²SCAN", "program": "dft", "known_error": "These runs use the DFT code's usual PAW data, as the ground state did."}, "notes": ["The gradients are for atoms at rest. Vzz is the tensor's principal value of largest size. A coupling is the size of eQVzz/h, for the isotope's tabulated quadrupole moment Q (Stone, IAEA, INDC(NDS)-0833, 2021). A site's number counts its element's sites in the structure's order.", "Spin–orbit coupling is left out, which can move the gradients at and beside Pt. In our tests it moved some heavy elements' by next to nothing, and Bi's in Bi₂Se₃ by over half.", "The gradients are those of the magnetic state, whose order, uneven filling of the orbitals or slight distortion can give a site a gradient or an asymmetry that the structure's symmetry forbids. Where it makes a site's atoms differ, the largest is given. An NQR line leaves out the hyperfine field of that order, which would split it.", "The remaining notes are on the crystal's structure and ground state.", "r²SCAN can give a metal moments that are too large, or that the real one lacks, and can choose the wrong order."], "caution": "Some of these results are doubtful; see the notes after them.", "structure": {"cell": {"a": 3.272, "c": 16.05}, "sites": [["Sc", "2g", 0, 0, 0.1903], ["Sc", "2g", 0, 0, 0.3964], ["Mn", "1a", 0, 0, 0], ["Pt", "1d", 0.5, 0.5, 0.5], ["Pt", "2h", 0.5, 0.5, 0.0925], ["Pt", "2h", 0.5, 0.5, 0.2929]], "relaxed_in": "r²SCAN", "starting_structure": "a calculated one from the Alexandria database"}, "values": {"sites": {"Sc1": {"Vzz_1e21_V_per_m2": 0.47, "asymmetry": 0.0, "isotope": "45Sc", "quadrupole_coupling_size_MHz": 2.49, "highest_NQR_line_MHz": 0.534}, "Sc2": {"Vzz_1e21_V_per_m2": -0.26, "asymmetry": 0.0, "isotope": "45Sc", "quadrupole_coupling_size_MHz": 1.4, "highest_NQR_line_MHz": 0.301}, "Mn": {"Vzz_1e21_V_per_m2": 0.9, "asymmetry": 0.0, "isotope": "55Mn", "quadrupole_coupling_size_MHz": 7.2, "highest_NQR_line_MHz": 2.16}, "Pt1": {"Vzz_1e21_V_per_m2": 1.2, "asymmetry": 0.0, "Vzz_axis": "along c"}, "Pt2": {"Vzz_1e21_V_per_m2": -5.45, "asymmetry": 0.0, "Vzz_axis": "along c (towards a neighbouring Pt)"}, "Pt3": {"Vzz_1e21_V_per_m2": -1.72, "asymmetry": 0.0, "Vzz_axis": "along c"}}}, "ground_state": {"method": "r²SCAN", "program": "dft", "energy_above_hull_meV_per_atom": 26, "magnetic_order": "ferromagnetic", "kind_of_order_is_decided_in_this_method": false}, "notes_on_the_results": {"notes": ["At Pt1, a coarser mesh of k-points changes the gradient by 6%.", "By Löwdin's projections in the DFT code, Pt1's d orbitals hold 9.06 electrons, and dxy + dx²−y² − (dxz + dyz)/2 − dz² is −0.02, with z along the axis of Vzz; Pt2's d orbitals hold 9.11 electrons, and dxy + dx²−y² − (dxz + dyz)/2 − dz² is +0.02, with z along the axis of Vzz; Pt3's d orbitals hold 9.05 electrons, and dxy + dx²−y² − (dxz + dyz)/2 − dz² is 0.00, with z along the axis of Vzz. These counts move charge from anions to cations, so they compare only between sites with like neighbours, and to about 0.03 electron. A positive imbalance makes Vzz more positive, but uneven p orbitals, which aren't counted, often outweigh it.", "The gradient at Pt1, Pt2 and Pt3 is what is left of large parts that cancel.", "At Sc1, Sc2 and Mn, a coarser mesh of k-points may change the gradient by up to a quarter, or by 0.04 × 10²¹ V/m² where it is small.", "We haven't compared a gradient at Pt1, Pt2 and Pt3 with measurement, so the known error doesn't cover it.", "The remaining notes are on the crystal's structure and ground state.", "The magnetic order is undecided, since the lowest states are too close to rank with confidence."]}, "run_times": {"this_property": ["r²SCAN single point with electric field gradients, 3 runs (10 atoms, 2,352 k-points, spin-polarised): 47 s to 2.0 min each on 16 vCPUs (Intel Xeon), summing to 4.4 min.", "r²SCAN search for the lowest filling of the orbitals with electric field gradients (10 atoms, 2,352 k-points, spin-polarised): 1.7 min on 16 vCPUs (Intel Xeon).", "r²SCAN single point with electric field gradients on a coarser k-mesh as a check, 3 runs (10 atoms, 1,176 k-points, spin-polarised): 1.8 to 3.9 min each on 4 vCPUs (Intel Xeon), summing to 8.2 min.", "r²SCAN search for the lowest filling of the orbitals with electric field gradients on a coarser k-mesh as a check (10 atoms, 1,176 k-points, spin-polarised): 1.9 min on 4 vCPUs (Intel Xeon).", "r²SCAN single point (10 atoms, 512 k-points, spin-polarised): 70 s on 4 vCPUs (AMD EPYC).", "Together these used 2.4 vCPU-hours."]}}